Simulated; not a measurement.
{"formula": "TmAl3C3", "space_group": "P6_3/mmc", "property": "point defect", "of": {"defect": "C vacancy", "site": ["C", "4f", "1/3", "2/3", 0.0913]}, "method": {"name": "DD-RSH-CAM supercell at one k-point, with the atoms held where r²SCAN left them after a search in PBEsol, and corrected for its size", "program": "VASP 6.6.1, with our DFT code for the band gap and the permittivities, and pydefect 0.10.1 for the correction", "known_error": "Seven anion vacancies' levels were 0.2 eV from measured ones on average."}, "notes": ["A shallow level's depth isn't the hybrid's own, since the model takes its mass and permittivity from the study in r²SCAN.", "The remaining notes are on the crystal's structure and ground state.", "Tm is calculated as trivalent, with its 4f electrons held in the core, so their moment and levels are left out. Its PAW file is pslibrary's, regenerated with an added f projector that was set by agreement with VASP.", "Tm's empty 4f level may really lie below the conduction band, and narrow the gap."], "caution": "Some of these results are doubtful; see the notes after them.", "values": {"host_band_gap_eV": 0.64, "stable_charges": [2, 1, 0], "further_charges_may_be_stable": true, "transition_levels": [{"charges": "+2/+1", "above_valence_band_eV": 0.64, "below_conduction_band_eV": 0.0, "kind": "shallow donor"}, {"charges": "+1/0", "above_valence_band_eV": 0.64, "below_conduction_band_eV": 0.0, "kind": "shallow donor"}]}, "structure": {"cell": {"a": 3.398, "c": 17.126}, "sites": [["Tm", "2a", 0, 0, 0], ["Al", "2c", "1/3", "2/3", 0.25], ["Al", "4f", "1/3", "2/3", 0.6329], ["C", "2d", "1/3", "2/3", 0.75], ["C", "4f", "1/3", "2/3", 0.0913]], "relaxed_in": "r²SCAN", "starting_structure": "a calculated one from the Materials Project"}, "ground_state": {"method": "r²SCAN", "program": "our DFT code", "energy_above_hull_meV_per_atom": 0, "magnetic_order_without_4f_moments": "none"}, "notes_on_the_results": {"notes": ["Charges from +4 to +2 were calculated, in a supercell of 126 atoms whose images lie 10.2 Å apart. There, at one mean-value k-point, away from Γ, VASP relaxed six defect structures with PBEsol, and then, with r²SCAN, the best at each charge that the defect held. A relaxation stops, often at its first step in the second functional, once it is predicted to gain under 4 meV more in the first or 8 meV in the second, and that gain is counted. One that runs out of steps may have up to 50 meV left. The size correction (after Kumagai and Oba) uses a static permittivity of 21 to over 200 by axis. Of two sites it is on the one that is lowest at a charge of +4, by 0.87 eV in PBEsol. Its other charges were started only there, and on another site its levels may differ.", "VASP then ran DD-RSH-CAM on one of the defect's structures and on the perfect cell, with the atoms held. Those are the states that were stable in r²SCAN or might become so, and the hybrid hasn't tested any other charge. The valence-band top is the perfect cell's highest level, moved by r²SCAN's step from its k-point to the true top, and the gap of 0.6 eV is DD-RSH-CAM's by our DFT code. The 4f electrons of Tm are held in the core, so any band edge, level or trapping that they would bring is left out. DD-RSH-CAM's share of exact exchange falls from 100% at short range to 10% at long range, which is the inverse of the crystal's electronic permittivity, and is half way between at 0.4 Å.", "As the Fermi level rises through the gap, the defect's charge goes from +2 to +1, then 0. (+2/+1) is shallow: no supercell had that charge, and a hydrogen-like model with a calculated band mass of 0.32 free-electron masses binds it by under 0.01 eV. (+1/0) is shallow: no supercell had that charge, and a hydrogen-like model with a calculated band mass of 0.32 free-electron masses binds it by under 0.01 eV. No negative state was found to be stable in the gap.", "Counting from the valence-band top, the study from r²SCAN's energies, in HSE06's gap of 0.7 eV, has (+2/+1) shallow, under 0.01 eV from the conduction-band bottom by a hydrogen-like model; (+1/0) shallow, under 0.01 eV from the conduction-band bottom by a hydrogen-like model.", "At a charge of +2, its 3 nearest Al (at first 2.09 Å away) move about 0.2 Å outwards, and its 3 nearest Tm (at first 2.51 Å away) move about 0.1 Å outwards.", "No run was made at a charge of +1 and 0, so a deeper state there isn't ruled out. No run was made at a negative charge, since the search stops where PBEsol shows no level of the defect's own for more electrons, so such a state isn't ruled out.", "The remaining notes are on the crystal's structure and ground state.", "In r²SCAN, a gap as narrow as this crystal's is often half the real one, or less."]}, "run_times": {"this_property": ["Our DFT code, r²SCAN DFPT permittivity and Born charges with their ground state (14 atoms, 162 k-points, 1,024-point k-mesh for the field's response in a reduced basis, 1,296-point k-mesh for the sum of the electric susceptibility): 1.8 min on 16 vCPUs (AMD EPYC).", "Our DFT code, RPA@r²SCAN dielectric matrix at one q-point with its ground state (14 atoms, 9 k-points, 714 empty bands, 150 eV screening cutoff): 9 s on 16 vCPUs (AMD EPYC).", "Our DFT code, DD-RSH-CAM single point (14 atoms, 128 k-points): 26 s on 16 vCPUs (AMD EPYC).", "Our DFT code, r²SCAN single point (14 atoms, 98 k-points): 6 s on 4 vCPUs (AMD EPYC).", "Our DFT code, HSE06 single point (14 atoms, 128 k-points): 30 s on 16 vCPUs (AMD EPYC).", "Our DFT code, r²SCAN single point with band energies (14 atoms, 162 k-points, bands at 4 k-points): 6 s on 4 vCPUs (AMD EPYC).", "Our DFT code, r²SCAN DFPT Γ-point phonons, permittivity and Born charges with their ground state (14 atoms, 162 k-points, 1,024-point k-mesh for the field's response in a reduced basis, 1,296-point k-mesh for the sum of the electric susceptibility): 2.5 min on 16 vCPUs (AMD EPYC).", "Our DFT code, r²SCAN DFPT Γ-point phonons with their ground state (14 atoms, 675 k-points): 2.9 min on 16 vCPUs (AMD EPYC).", "pydefect, finite-size charge corrections, 8 runs: 3 to 6 s each on 4 vCPUs, summing to 31 s.", "Its runs, timed or not, include those on the perfect crystal, and the semilocal search for the defect's structures."]}}